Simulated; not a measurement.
{"material": "amorphous Si₆₃H₂₈C₉ at 2.246 g/cm³", "family": "covalent amorphous films", "design": {"base": "Si", "second": "C", "second_percent": 9, "third": "H", "third_percent": 28, "fourth": null, "fourth_percent": 0, "packing": 101}, "nominal_atomic_percent": {"C": 9.0, "H": 28.0, "Si": 63.0}, "method": "One cell of this glass, which learned potentials quenched from the melt and DFT then relaxed. One cell's values scatter about the glass's. Springs hindered gas molecules from forming while it was hot, and where there is Si they also hinder any O from bonding to C or H. The density is an input. So fast a quench leaves far more dangling bonds than a real film has, and the composition may really crystallise or unmix. VASP then calculated the cells in r²SCAN+rVV10 at one k-point, without spin. A cell counts as relaxed if no force is over 0.15 eV/Å. A learned potential proposes how the ions follow a strain or a field, and directions in which it slides are pinned. That can leave one cell's modulus a fifth too high. The moduli are Voigt's averages, an upper bound. Neighbours are counted within 0.4 Å of the sum of their covalent radii but not across four-membered rings, and their means are over the atoms other than hydrogen. The mean bond length averages each kind of bond's median, and leaves out bonds to hydrogen. The formation energy is from the elements' crystals and molecules, whose runs had their own cutoff and k-meshes, with no correction. The electrons' responses are plain r²SCAN's. The spectrum is of independent electrons on a finer mesh, with the empty bands raised by HSE06's shift. The index is at 633 nm, from ε∞ in a finite field, with that spectrum's dispersion. A defect's absorption can pull a cell's index below √ε∞.", "check_against_measurements": {"summary": "Against measurements on deposited films, at their measured densities, this method's mean error, and its root-mean-square error in a change, were: Young's modulus 15% high and 31% (9 cases, and 4 with no value); index 31% high and 76% (10 cases, and 7 with no value); dielectric constant κ 4% low and 23% (13 cases, and 1 with no value). Over amorphous materials of all sorts, they were 1% high and 2% for 50 bond lengths, and 1% high and 13% for 53 coordination numbers. The index did no better than predicting no change. No formation energy or thermal conductivity was compared.", "properties": {"Young's modulus": {"bar": "missed, with an error in a change of 31%, against a bar of 22% and 143% for predicting no change", "least_change_taken_as_resolved": "37%"}, "dielectric constant κ": {"bar": "missed, with an error in a change of 23%, against a bar of 15% and 40% for predicting no change", "least_change_taken_as_resolved": "27%"}, "mean bond length": {"bar": "missed, with an error in a change of 2.7% among films, against a bar of 2% and 22% for predicting no change", "least_change_taken_as_resolved": "4%"}, "mean coordination number": {"bar": "missed, with an error in a change of 13% (15% among films), against a bar of 10% and 69% for predicting no change", "least_change_taken_as_resolved": "17%"}}, "failed": {"refractive index": "an error in a change of 76%, against a bar of 3.5% and 18% for predicting no change"}}, "caution": "Some of these results are doubtful; see the notes after them.", "atoms_in_the_cell": {"C": 11, "H": 34, "Si": 77}, "density_g_per_cm3": 2.246, "youngs_modulus_gpa": 93.842, "mean_coordination": 4.068, "mean_bond_length_angstrom": 2.285, "formation_energy_ev_per_atom": 0.186, "pressure_gpa": 3.97, "bulk_modulus_gpa": 71.695, "shear_modulus_gpa": 36.604, "failures": [], "structure_from_the_learned_potential": {"cubic_cell_side_angstrom": 11.986, "positions_angstrom": {"C": [[4.849, 2.822, 9.111], [1.41, 1.48, 9.515], [0.141, 0.762, 4.826], [3.854, 0.228, 7.889], [9.15, 1.23, 7.515], [1.358, 1.329, 4.11], [11.58, 4.383, 9.312], [10.488, 1.056, 8.195], [11.102, 3.48, 6.337], [2.258, 10.726, 5.137], [2.589, 1.127, 10.41]], "H": [[1.949, 5.104, 9.111], [10.383, 3.726, 7.111], [2.574, 3.773, 7.72], [8.372, 0.873, 8.187], [10.657, 2.705, 5.724], [10.475, 0.177, 8.839], [3.57, 0.965, 7.133], [1.359, 7.893, 9.834], [1.987, 10.016, 9.262], [6.805, 10.902, 8.26], [0.495, 1.582, 10.101], [1.561, 2.423, 8.989], [2.446, 0.124, 10.829], [7.34, 2.059, 9.646], [1.551, 2.371, 4.376], [11.331, 0.948, 7.518], [1.228, 0.704, 8.771], [8.94, 2.285, 7.329], [0.245, 4.038, 10.108], [2.501, 9.801, 4.619], [3.326, 9.542, 7.403], [9.275, 2.774, 9.96], [6.278, 5.417, 7.685], [0.194, 4.578, 8.429], [4.676, 11.621, 7.494], [10.717, 1.892, 8.846], [4.255, 3.152, 8.256], [2.742, 10.666, 6.109], [0.013, 3.088, 6.814], [6.503, 1.571, 7.471], [3.009, 11.55, 8.048], [0.112, 1.255, 5.8], [2.617, 1.803, 11.268], [10.877, 3.592, 9.085]], "Si": [[2.38, 7.438, 5.339], [11.695, 0.432, 1.098], [9.662, 8.352, 5.026], [3.337, 4.366, 3.511], [8.889, 0.316, 5.879], [10.839, 2.595, 0.753], [7.462, 7.865, 7.986], [11.37, 9.908, 9.689], [0.028, 7.939, 2.347], [5.39, 6.882, 0.717], [6.42, 0.815, 2.935], [1.609, 1.153, 2.241], [2.13, 7.767, 1.524], [6.547, 6.201, 4.496], [8.92, 2.676, 11.393], [7.493, 2.825, 3.321], [0.62, 4.258, 0.908], [11.579, 10.18, 7.32], [3.994, 6.755, 6.931], [7.52, 0.934, 0.025], [4.634, 3.017, 0.618], [10.349, 0.981, 4.143], [3.579, 7.846, 3.31], [10.804, 6.868, 6.475], [0.339, 10.702, 11.652], [9.747, 2.845, 2.866], [9.385, 10.135, 6.535], [6.013, 7.702, 6.159], [6.165, 7.693, 9.843], [9.769, 5.902, 0.0], [3.996, 8.561, 11.525], [5.828, 11.935, 10.763], [10.085, 11.279, 2.51], [5.161, 0.772, 0.901], [0.417, 10.923, 5.28], [7.876, 4.613, 0.115], [8.018, 10.036, 8.39], [2.563, 3.21, 1.683], [9.137, 9.995, 10.45], [1.492, 6.173, 11.856], [3.185, 4.532, 6.596], [3.891, 7.409, 9.304], [9.03, 8.093, 11.81], [11.207, 5.825, 1.882], [11.171, 9.572, 3.757], [10.612, 5.877, 9.843], [6.025, 9.758, 4.961], [6.325, 4.144, 1.81], [3.403, 11.48, 1.918], [11.152, 8.826, 0.435], [9.141, 6.25, 8.048], [2.395, 8.886, 8.371], [0.714, 8.184, 6.882], [8.485, 6.922, 3.546], [7.516, 7.699, 1.531], [4.221, 1.1, 9.49], [9.944, 5.046, 3.568], [8.609, 11.005, 0.628], [0.012, 7.643, 10.495], [4.934, 5.935, 2.827], [2.875, 0.212, 4.252], [6.217, 5.628, 10.896], [7.483, 4.542, 7.49], [4.79, 9.829, 2.988], [6.595, 11.88, 5.606], [4.658, 3.376, 5.214], [6.591, 2.635, 8.523], [4.9, 1.18, 4.686], [6.891, 4.057, 5.255], [2.362, 9.889, 0.55], [2.89, 5.524, 10.165], [7.681, 10.89, 3.509], [4.602, 4.019, 10.502], [11.437, 4.992, 5.309], [5.979, 9.666, 11.226], [1.726, 5.26, 4.936], [6.71, 9.815, 1.513]]}}, "structure_relaxed_by_dft": {"cubic_cell_side_angstrom": 11.986, "positions_angstrom": {"C": [[4.845, 2.812, 9.1], [1.395, 1.445, 9.531], [0.183, 0.802, 4.845], [3.789, 0.218, 7.914], [9.104, 1.196, 7.472], [1.39, 1.365, 4.083], [11.652, 4.345, 9.328], [10.414, 1.041, 8.225], [11.076, 3.482, 6.376], [2.313, 10.77, 5.194], [2.583, 1.136, 10.438]], "H": [[1.99, 5.13, 9.103], [10.38, 3.759, 7.169], [2.596, 3.803, 7.7], [8.302, 0.811, 8.105], [10.593, 2.704, 5.788], [10.393, 0.135, 8.835], [3.353, 0.942, 7.214], [1.365, 7.725, 9.651], [1.884, 9.913, 9.292], [6.794, 10.869, 8.303], [0.473, 1.546, 10.113], [1.535, 2.38, 8.977], [2.458, 0.144, 10.893], [7.356, 2.072, 9.586], [1.583, 2.413, 4.337], [11.297, 0.986, 7.589], [1.231, 0.644, 8.803], [8.881, 2.253, 7.288], [0.347, 4.066, 10.132], [2.585, 9.833, 4.707], [3.267, 9.485, 7.423], [9.201, 2.935, 9.947], [6.27, 5.431, 7.673], [0.249, 4.547, 8.429], [4.629, 11.709, 7.424], [10.566, 1.86, 8.924], [4.219, 3.149, 8.266], [2.784, 10.772, 6.178], [11.98, 3.083, 6.839], [6.487, 1.608, 7.409], [3.035, 11.447, 8.135], [0.164, 1.299, 5.822], [2.618, 1.845, 11.274], [10.997, 3.5, 9.139]], "Si": [[2.347, 7.477, 5.297], [11.716, 0.432, 1.061], [9.66, 8.356, 4.997], [3.343, 4.405, 3.503], [8.901, 0.291, 5.808], [10.865, 2.603, 0.702], [7.503, 7.844, 7.965], [11.405, 9.877, 9.643], [11.97, 7.932, 2.385], [5.366, 6.916, 0.711], [6.442, 0.784, 2.967], [1.628, 1.169, 2.213], [2.066, 7.789, 1.528], [6.514, 6.208, 4.514], [8.921, 2.737, 11.389], [7.539, 2.795, 3.311], [0.628, 4.272, 0.95], [11.554, 10.18, 7.289], [3.949, 6.807, 6.91], [7.621, 0.904, 11.908], [4.659, 3.008, 0.63], [10.398, 1.006, 4.132], [3.534, 7.872, 3.278], [10.788, 6.855, 6.454], [0.338, 10.683, 11.622], [9.802, 2.86, 2.837], [9.358, 10.123, 6.501], [5.996, 7.723, 6.172], [6.196, 7.696, 9.813], [9.76, 5.872, 11.985], [4.029, 8.638, 11.487], [5.823, 11.941, 10.777], [10.139, 11.307, 2.517], [5.19, 0.748, 0.925], [0.469, 10.974, 5.313], [7.841, 4.631, 0.189], [8.03, 10.025, 8.379], [2.588, 3.222, 1.696], [9.158, 9.92, 10.429], [1.522, 6.167, 11.856], [3.169, 4.572, 6.563], [3.909, 7.404, 9.356], [9.06, 8.056, 11.815], [11.186, 5.815, 1.913], [11.222, 9.611, 3.787], [10.634, 5.82, 9.851], [5.966, 9.78, 4.969], [6.307, 4.144, 1.875], [3.401, 11.454, 1.931], [11.174, 8.789, 0.421], [9.158, 6.201, 8.045], [2.341, 8.797, 8.392], [0.685, 8.17, 6.86], [8.437, 6.945, 3.526], [7.504, 7.73, 1.494], [4.209, 1.095, 9.496], [9.886, 5.054, 3.584], [8.716, 11.016, 0.593], [0.055, 7.584, 10.479], [4.923, 5.985, 2.825], [2.911, 0.225, 4.239], [6.22, 5.648, 10.917], [7.475, 4.546, 7.47], [4.822, 9.801, 2.931], [6.564, 11.91, 5.607], [4.669, 3.428, 5.204], [6.578, 2.642, 8.484], [4.901, 1.223, 4.701], [6.916, 4.053, 5.233], [2.346, 9.886, 0.533], [2.925, 5.504, 10.181], [7.727, 10.806, 3.594], [4.64, 4.008, 10.509], [11.407, 4.975, 5.305], [6.024, 9.686, 11.193], [1.69, 5.282, 4.888], [6.752, 9.871, 1.496]]}}, "notes_on_the_results": {"known_limit": "A later test found that the cells of amorphous Si₆₃H₂₈C₉ at 2.246 g/cm³ (a packing of 101) have partly unmixed. On average, Si is 93% of the atoms in a cell's richer half and 42% in the other, where a random mix would give about 70% and 56%. The means over the cells may therefore depend on their size, and needn't be a uniform film's. "}, "run_times": ["melt and quenches on learned NEPs in LAMMPS, and an anneal on PET-MAD-S 1.6, 6 runs (121 to 122 atoms): 3,312 to 3,538 s each on 4 vCPUs (Intel Xeon).", "r²SCAN+rVV10 relaxation in VASP, 6 runs (121 to 122 atoms): 585 to 937 s each on 16 vCPUs (AMD EPYC, Intel Xeon).", "r²SCAN response to a field in VASP, 2 runs (122 atoms): 3,544 to 4,075 s each on 16 vCPUs (AMD EPYC).", "r²SCAN+rVV10 force constants in VASP, 2 runs (122 atoms): 687 to 867 s each on 16 vCPUs (AMD EPYC).", "r²SCAN+rVV10 elastic constants in VASP, 6 runs (121 to 122 atoms): 904 to 1,524 s each on 16 vCPUs (AMD EPYC).", "HSE06 levels in VASP, 4 runs (121 to 122 atoms): 118 to 183 s each on 16 vCPUs (AMD EPYC).", "r²SCAN optical spectrum in VASP, 4 runs (121 to 122 atoms): 515 to 1,234 s each on 16 vCPUs (AMD EPYC, Intel Xeon).", "r²SCAN response to a field in VASP, with no result, 2 runs: 64 to 84 s each on 16 vCPUs (AMD EPYC, Intel Xeon)."]}